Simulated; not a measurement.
{"formula": "Y4HfIn5", "space_group": "P4/mmm", "property": "plasma frequency and Fermi velocity", "method": {"name": "r²SCAN", "program": "The DFT code and BoltzTraP2 26.3.1", "known_error": "In our tests on 28 metals, its plasma frequencies missed the measured ones by 13% in the median and were mostly too high, most of all in the magnets Fe and FeSn, at 1.7 and 2.6 times the measured."}, "notes": ["BoltzTraP2 interpolated the bands from 5184 irreducible k-points. The sums over the Fermi surface are at 300 K, without spin–orbit coupling. The plasma frequency is Drude's, unscreened. All electrons are taken to have one mean free path λ, which isn't calculated. Correlations that make electrons heavier are left out.", "These are the figures of the magnetic order that is given, and can change much with that order.", "The remaining notes are on the crystal's structure and ground state.", "r²SCAN can give a metal moments that are too large, or that the real one lacks, and can choose the wrong order."], "caution": "The crystal's structure or ground state is in some doubt; see the notes after the results.", "values": {"plasma_frequency_eV": 3.19, "rms_fermi_velocity_1e5_m_per_s": 4.69, "resistivity_times_mean_free_path_1e-16_ohm_m2": 26.7, "lowest_plasma_frequency_eV": 2.61, "highest_plasma_frequency_eV": 3.44, "resistivity_times_mean_free_path_along_best_axis_1e-16_ohm_m2": 22.7, "resistivity_times_mean_free_path_along_worst_axis_1e-16_ohm_m2": 41.0}, "structure": {"cell": {"a": 3.769, "c": 17.936}, "sites": [["Y", "2g", 0, 0, 0.188], ["Y", "2g", 0, 0, 0.3958], ["Hf", "1a", 0, 0, 0], ["In", "1d", 0.5, 0.5, 0.5], ["In", "2h", 0.5, 0.5, 0.0857], ["In", "2h", 0.5, 0.5, 0.2925]], "relaxed_in": "r²SCAN", "starting_structure": "a calculated one from the Alexandria database"}, "ground_state": {"method": "r²SCAN", "program": "dft", "energy_above_hull_meV_per_atom": 77, "magnetic_order": "antiferromagnetic", "kind_of_order_is_decided_in_this_method": false}, "notes_on_the_results": {"notes": ["The plasma frequency is 3.44 eV in the ab plane and 2.61 along c, with a root mean square of 3.19. On their own k-mesh, these sums have 0.45 states per eV and atom at the Fermi level.", "The resistivity times λ is 22.7 × 10⁻¹⁶ Ω m² in the ab plane and 41.0 along c, with a harmonic mean of 26.7.", "The remaining notes are on the crystal's structure and ground state.", "Started from a learned potential's guess instead, DFT relaxes the crystal into another form, with space group P4/mmm and 25.13 Å³ per atom, which is 24 meV per atom lower, and which the energy above the hull doesn't count.", "The magnetic order is undecided, since the lowest states are too close to rank with confidence."]}, "run_times": {"this_property": ["r²SCAN single point with band energies, 26 runs (20 atoms, 196 k-points, spin-polarised): from 38 s (bands at 28 k-points) to 3.3 min (bands at 320 k-points) on 16 vCPUs, summing to 58 min.", "BoltzTraP2, band interpolation and Boltzmann transport, 6 runs (20 atoms, 38 bands): from 6 s (28 irreducible k-points) to 56 s (1,950 irreducible k-points) on 4 vCPUs (AMD EPYC), summing to 1.8 min.", "BoltzTraP2, band interpolation and Boltzmann transport (20 atoms, 38 bands, 5,184 irreducible k-points): 3.4 min on 32 vCPUs (AMD EPYC).", "Together these used 17 vCPU-hours."]}}